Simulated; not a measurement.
{"series": "Capture at the (+2/+1) level of La on a cation's site, in several hosts", "what_changes": "the host", "about": "These values are gathered from the members' own records, and the series may have further members that aren't given here. A pair of members is compared in the methods that have both. The methods disagree on it if two put it in opposite orders, each by more than any stated margin, and it's otherwise too close to tell if one is within that margin. Signs are counted likewise. A percentage is null where the mean size is within the margin. Agreement between methods doesn't show that they're right.", "quantities": [{"quantity": "the level above the valence band, in eV", "methods_and_checks": ["DFT, in supercells of 120 to 224 sites, with the screened hybrid HSE06, r²SCAN with 1/ε∞ of exact exchange (DD-r²SCAN), the middle-range hybrid HISS and plain r²SCAN. Each has its own band edges and its own curves, along the line between the two charges' minima. A small v is a vacancy. HSE06's levels passed their lab check, missing 55 measured ones, mostly in Si, Ge and GaN, by 0.13 eV on average (10% of the gap), while HISS's and r²SCAN's failed it. HSE06's differences within a host missed by 0.14 eV, nearly their own mean size, its only three in oxides were about 0.4 eV too shallow, and no gate oxide or silicon nitride was checked."], "members": [{"member": "La_Zr in monoclinic ZrO₂", "note": "Its own record has further notes. The search for starts, in HSE06 or r²SCAN, met a state well under its own lowest La_Zr(+2), at this charge or another, in which the host had rearranged further or another defect had formed. That state wasn't taken as a start. The search for starts, in HSE06 or r²SCAN, met a state well under its own lowest La_Zr(+1), at this charge or another, in which the host had rearranged further or another defect had formed. That state wasn't taken as a start.", "HSE06": 0.32, "DD-r²SCAN": 0.73, "HISS": 0.85}, {"member": "La_Hf in Hf₀.₅Zr₀.₅O₂ in hafnia's polar orthorhombic form, with Hf and Zr in alternate (001) planes", "note": "Its own record has further notes. It's outside the gap in r²SCAN. The search for starts, in HSE06 or r²SCAN, met a state well under its own lowest La_Hf(+2), at this charge or another, in which the host had rearranged further or another defect had formed. That state wasn't taken as a start. The search for starts, in HSE06 or r²SCAN, met a state well under its own lowest La_Hf(+1), at this charge or another, in which the host had rearranged further or another defect had formed. That state wasn't taken as a start.", "HSE06": 0.41, "DD-r²SCAN": 0.81, "HISS": 0.92, "r²SCAN": -0.26}, {"member": "La_Zr in Hf₀.₅Zr₀.₅O₂ in hafnia's polar orthorhombic form, with Hf and Zr in alternate (001) planes", "note": "Its own record has further notes. It's outside the gap in r²SCAN. The search for starts, in HSE06 or r²SCAN, met a state well under its own lowest La_Zr(+2), at this charge or another, in which the host had rearranged further or another defect had formed. That state wasn't taken as a start. The search for starts, in HSE06 or r²SCAN, met a state well under its own lowest La_Zr(+1), at this charge or another, in which the host had rearranged further or another defect had formed. That state wasn't taken as a start."}, {"member": "La_Hf in monoclinic HfO₂", "note": "Its own record has further notes. The search for starts, in HSE06 or r²SCAN, met a state well under its own lowest La_Hf(+2), at this charge or another, in which the host had rearranged further or another defect had formed. That state wasn't taken as a start. The search for starts, in HSE06 or r²SCAN, met a state well under its own lowest La_Hf(+1), at this charge or another, in which the host had rearranged further or another defect had formed. That state wasn't taken as a start.", "HSE06": 0.23, "DD-r²SCAN": 0.72, "HISS": 0.75}, {"member": "La_Hf in polar orthorhombic HfO₂", "note": "Its own record has further notes. It's outside the gap in r²SCAN. The search for starts, in HSE06 or r²SCAN, met a state well under its own lowest La_Hf(+2), at this charge or another, in which the host had rearranged further or another defect had formed. That state wasn't taken as a start. The search for starts, in HSE06 or r²SCAN, met a state well under its own lowest La_Hf(+1), at this charge or another, in which the host had rearranged further or another defect had formed. That state wasn't taken as a start."}, {"member": "La_Al in α-Al₂O₃", "note": "Its own record has further notes. It's outside the gap in r²SCAN.", "HSE06": 0.38, "DD-r²SCAN": 1.38, "HISS": 0.83}]}, {"quantity": "the mean of the two charges' relaxation energies, in eV", "methods_and_checks": ["DFT, in supercells of 120 to 224 sites, with the screened hybrid HSE06, r²SCAN with 1/ε∞ of exact exchange (DD-r²SCAN), the middle-range hybrid HISS and plain r²SCAN. Each has its own band edges and its own curves, along the line between the two charges' minima. A small v is a vacancy. These missed their lab check: 20 in HSE06, mostly in GaN, were too large by 0.17 eV on average (53% of their mean), as an offset and not a factor, though changes within a host were good to 28%."], "members": [{"member": "La_Zr in monoclinic ZrO₂", "note": "Its own record has further notes. HSE06's, DD-r²SCAN's and HISS's rest on an extended curve.", "HSE06": 1.17, "DD-r²SCAN": 1.23, "HISS": 1.43}, {"member": "La_Hf in Hf₀.₅Zr₀.₅O₂ in hafnia's polar orthorhombic form, with Hf and Zr in alternate (001) planes", "note": "Its own record has further notes. HSE06's, DD-r²SCAN's and r²SCAN's rest on an extended curve.", "HSE06": 1.13, "DD-r²SCAN": 1.22, "HISS": 1.35}, {"member": "La_Zr in Hf₀.₅Zr₀.₅O₂ in hafnia's polar orthorhombic form, with Hf and Zr in alternate (001) planes", "note": "Its own record has further notes. HSE06's, DD-r²SCAN's and r²SCAN's rest on an extended curve.", "HSE06": 1.23, "DD-r²SCAN": 1.3, "HISS": 1.42}, {"member": "La_Hf in monoclinic HfO₂", "note": "Its own record has further notes. HSE06's, DD-r²SCAN's and HISS's rest on an extended curve.", "HSE06": 1.14, "DD-r²SCAN": 1.24, "HISS": 1.42}, {"member": "La_Hf in polar orthorhombic HfO₂", "note": "Its own record has further notes. HSE06's, DD-r²SCAN's and r²SCAN's rest on an extended curve.", "HSE06": 1.27, "DD-r²SCAN": 1.36, "HISS": 1.38}, {"member": "La_Al in α-Al₂O₃", "note": "Its own record has further notes.", "HSE06": 1.21, "DD-r²SCAN": 1.65, "HISS": 1.63, "r²SCAN": 0.57}]}, {"quantity": "the classical barrier to capturing a hole, in eV, where the level is in the gap and the curves give one under 2.5", "methods_and_checks": ["DFT, in supercells of 120 to 224 sites, with the screened hybrid HSE06, r²SCAN with 1/ε∞ of exact exchange (DD-r²SCAN), the middle-range hybrid HISS and plain r²SCAN. Each has its own band edges and its own curves, along the line between the two charges' minima. A small v is a vacancy. These missed their lab check: half of 16 in HSE06 were 0.12 to 2.3 eV where the measured activation energy is under 0.09, so a high one doesn't show that the real capture is slow."], "members": [{"member": "La_Zr in monoclinic ZrO₂", "note": "Its own record has further notes. HSE06's, DD-r²SCAN's and HISS's rest on an extended curve.", "DD-r²SCAN": 0.04, "HISS": 0.06}, {"member": "La_Hf in Hf₀.₅Zr₀.₅O₂ in hafnia's polar orthorhombic form, with Hf and Zr in alternate (001) planes", "note": "Its own record has further notes. DD-r²SCAN's rests on an extended curve.", "DD-r²SCAN": 0.03, "HISS": 0.03}, {"member": "La_Zr in Hf₀.₅Zr₀.₅O₂ in hafnia's polar orthorhombic form, with Hf and Zr in alternate (001) planes", "note": "Its own record has further notes. DD-r²SCAN's and HISS's rest on an extended curve.", "DD-r²SCAN": 0.03, "HISS": 0.04}, {"member": "La_Hf in monoclinic HfO₂", "note": "Its own record has further notes. HSE06's, DD-r²SCAN's and HISS's rest on an extended curve.", "DD-r²SCAN": 0.04, "HISS": 0.08}, {"member": "La_Hf in polar orthorhombic HfO₂", "note": "Its own record has further notes. DD-r²SCAN's and HISS's rest on an extended curve.", "DD-r²SCAN": 0.04, "HISS": 0.06}, {"member": "La_Al in α-Al₂O₃", "note": "Its own record has further notes. DD-r²SCAN's and HISS's rest on an extended curve. In HSE06 the carrier moves to other atoms on the way to the valence band, and the curves follow it.", "DD-r²SCAN": 0.0, "HISS": 0.09}]}]}